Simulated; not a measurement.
{"material": "amorphous SiO₂/largely crystalline HfO₂ with an oxide layer of 50% Ho and 50% Lu", "family": "dipole layers between amorphous silica and largely crystalline hafnia", "design": {"dopant": "Lu", "codopant": "Ho", "share": 50}, "added_cations_1e14_per_cm2": {"Ho": 3.63, "Lu": 3.63}, "method": "Learned potentials made this structure. NEP89 quenched the two films, and PET-MAD relaxed them, and then, with every mass set to 25 u, melted the middle of the stack at 5000 K, held it at 3200 K for 4.5 ps, cooled it to 1400 K in 9 ps and then to 100 K, and relaxed it. r²SCAN in our DFT code at 500 eV (PAW, Γ point, dipole correction) then relaxed it for up to 12 steps, towards 0.12 eV/Å. Atoms tagged 0 stayed where the potentials put them, and those tagged 2 moved as one body. The undoped stacks' and crystalline oxides' values were calculated beforehand in our DFT code, with the same PAW files. A threshold shift is the vacuum step of a blank, which is the same stack with a layer of HfO₂, less this stack's. The learned potential is poor for open 4f shells, so it melted Y in place of Ho, and only the DFT relaxation tells the two apart. There Ho is trivalent, with its 4f electrons held in the core, so their levels are left out of the gap.", "check_against_measurements": "This method missed its check: for six elements, differences between mean shifts were 0.32 V off, where 0.25 was allowed and predicting no change gives 0.44. That supports a large change's direction, and not its size. The other quantities are unchecked. No measured shift was compared for Ho. No measured shift was compared for Lu.", "limits": "There is no silicon channel, gate metal or fixed charge, and the layer was put at the interface by hand. The potentials have no explicit long-range electrostatics. PET-MAD's energies favour large dipoles more than r²SCAN's do, so it probably exaggerates differences between layers. The slab's free faces can set its gap. The melt's height is fixed by an assumed volume for each oxide, which the added thickness mostly repeats.", "note": "This is one small glass. Its step scatters from glass to glass by 0.6 to 1.2 V, depending on the layer, so only the mean of many is a prediction. A state's shares are as our DFT code divides it among the atoms, and another division would give other shares.", "caution": "Some of these results are doubtful; see the notes after them.", "zero_of_the_shifts": "The blank only adds HfO₂ to HfO₂, which should shift nothing, yet its vacuum step lies 0.26 ± 0.05 V from that of the stack with no layer, for an unknown cause. So the zero of these shifts is unsure by about that much, and those from the blank were mostly more negative than the measured ones. This layer's mean shift is negative from the blank and positive from the stack with no layer, so the calculation doesn't show which way it moves a threshold.", "threshold_shift_of_all_cells_V": {"mean": -0.219, "standard_error": 0.072, "cells": 128, "mean_from_the_stack_with_no_layer": 0.046}, "r2SCAN": {"vacuum_step_hafnia_less_silica_eV": -2.016, "slab_gap_eV": 3.192, "highest_filled_state_shares": {"O": 0.93, "Si": 0.02, "Hf": 0.0, "Lu": 0.03, "Ho": 0.02}, "lowest_empty_state_shares": {"O": 0.39, "Si": 0.0, "Hf": 0.6, "Lu": 0.0, "Ho": 0.01}, "threshold_shift_V": 0.593, "largest_force_left_eV_per_angstrom": 0.068, "dopants": {"Ho": {"effective_coordination_number": 4.82, "oxygen_bond_angstrom": 2.225, "share_of_its_oxygens_on_Si": 0.45, "share_of_its_oxygens_on_Hf": 0.64}, "Lu": {"effective_coordination_number": 5.08, "oxygen_bond_angstrom": 2.208, "share_of_its_oxygens_on_Si": 0.26, "share_of_its_oxygens_on_Hf": 0.79}}, "Si_O_Si_bridges": 41, "oxygens_on_one_Si": 14, "O_O_bonds": 0}, "structure_from_the_learned_potentials": {"cell_angstrom": [10.5, 10.5, 29.0], "elements": "O O Si O O O O O O Si Si O Si Si Si O O O Si O O O Si O O O Si Si O O Si O O O Si O Si O O Si O O O O O Si O Si O Si Si O O Si Si Si O O O O O Si O O O O Si Si O O O O Hf Hf O Hf O O Hf O Hf O O Hf Hf O Hf O Hf O O O O O O Hf O O O O O Hf O Hf O O Hf Hf O O Hf O O O O O O O O O Hf O O O O Hf O O Hf Hf Hf O O Hf O Hf Hf O O O O O Hf O O Lu O O Lu Lu Ho O O Ho O O Lu O Ho Ho O O O O", "tags": "10000100011111010100010000011110100100011101110110011100100100010010101011121212111122212122221111112211112121212221212212112212111122222222112211111111111111111111", "positions_angstrom": [[5.162, 4.419, 10.195], [2.27, 1.735, 8.447], [4.449, 5.534, 6.249], [8.019, 7.15, 5.256], [8.524, 3.012, 6.481], [10.492, 4.916, 10.572], [5.318, 6.712, 5.508], [0.569, 9.319, 8.697], [6.514, 10.289, 7.747], [2.877, 0.757, 9.649], [8.475, 0.47, 12.712], [6.043, 8.757, 9.979], [0.649, 1.226, 11.662], [1.134, 1.158, 16.674], [6.81, 8.898, 8.564], [8.321, 3.34, 10.899], [5.598, 1.404, 5.884], [8.35, 9.03, 9.165], [6.651, 0.181, 6.149], [6.735, 7.722, 7.454], [9.37, 0.597, 7.9], [6.023, 2.604, 12.001], [8.494, 4.187, 7.594], [1.124, 5.967, 8.372], [9.398, 8.479, 6.947], [2.342, 7.92, 7.225], [1.857, 1.486, 6.859], [9.768, 3.535, 10.207], [10.158, 0.939, 16.106], [9.852, 0.249, 11.888], [7.494, 3.223, 12.284], [7.057, 4.287, 8.294], [4.327, 5.897, 12.179], [2.818, 5.676, 6.155], [5.484, 4.293, 8.639], [4.139, 1.135, 13.188], [4.62, 2.615, 6.382], [8.17, 0.663, 5.712], [8.886, 5.684, 7.177], [6.504, 8.959, 11.562], [8.621, 10.269, 14.18], [9.98, 6.848, 13.279], [1.88, 10.378, 6.627], [4.185, 1.307, 10.472], [0.229, 2.304, 10.544], [1.229, 5.811, 10.018], [4.791, 5.529, 7.844], [3.876, 4.781, 11.167], [7.51, 7.851, 12.202], [1.972, 9.331, 7.86], [1.638, 6.504, 6.906], [7.563, 4.618, 13.065], [1.092, 2.396, 17.776], [1.006, 6.841, 12.735], [9.27, 1.555, 6.577], [6.573, 7.714, 5.835], [1.175, 7.064, 11.051], [0.367, 1.914, 6.3], [4.869, 4.063, 5.649], [5.102, 8.753, 12.362], [4.868, 2.918, 7.983], [9.285, 6.987, 6.295], [3.149, 9.836, 8.852], [8.796, 6.857, 16.0], [9.59, 3.572, 8.622], [6.321, 9.27, 5.362], [4.507, 2.07, 11.908], [9.541, 9.507, 8.203], [1.877, 0.377, 10.928], [3.066, 2.214, 6.062], [2.65, 5.058, 10.171], [0.346, 6.641, 5.904], [4.769, 1.454, 19.284], [7.395, 3.421, 17.935], [0.015, 1.046, 20.027], [3.106, 0.708, 22.206], [6.37, 0.229, 19.928], [8.355, 9.799, 21.727], [4.896, 4.679, 19.649], [6.604, 7.394, 23.741], [5.81, 9.222, 16.089], [2.242, 1.558, 15.574], [3.465, 3.097, 19.653], [4.3, 1.474, 15.359], [10.105, 5.955, 22.217], [3.101, 4.581, 23.691], [8.359, 3.291, 23.314], [1.649, 10.332, 17.517], [4.857, 8.542, 23.312], [8.844, 4.738, 17.798], [1.357, 7.071, 21.925], [4.854, 1.826, 21.921], [4.856, 7.074, 21.923], [3.103, 9.832, 23.674], [6.228, 6.094, 20.072], [8.17, 10.15, 18.947], [6.176, 0.593, 15.319], [7.687, 9.828, 16.954], [9.926, 9.109, 18.892], [2.28, 8.25, 19.151], [10.104, 7.394, 23.74], [3.106, 5.954, 22.218], [4.123, 7.006, 16.221], [1.508, 2.638, 19.797], [1.047, 4.419, 19.133], [7.413, 8.299, 19.004], [6.604, 5.958, 22.215], [0.704, 4.512, 17.055], [10.109, 2.141, 23.734], [10.416, 4.03, 15.32], [8.356, 8.545, 23.312], [4.768, 9.033, 17.924], [8.36, 4.55, 21.735], [1.36, 1.825, 21.915], [1.351, 9.797, 21.727], [3.889, 9.745, 15.347], [6.608, 9.837, 23.684], [5.559, 4.598, 17.702], [4.861, 9.798, 21.728], [10.11, 4.583, 23.692], [1.164, 9.891, 19.484], [3.105, 2.138, 23.741], [6.126, 2.977, 19.572], [2.467, 4.64, 16.29], [4.851, 4.547, 21.735], [4.855, 3.29, 23.316], [6.575, 8.094, 14.757], [6.606, 4.584, 23.686], [1.376, 6.415, 19.511], [4.558, 5.086, 16.034], [8.174, 1.048, 15.882], [3.3, 5.91, 20.091], [8.354, 7.074, 21.923], [10.107, 0.706, 22.208], [6.605, 2.144, 23.737], [1.356, 8.541, 23.312], [6.605, 0.708, 22.209], [3.108, 7.391, 23.743], [10.105, 9.835, 23.683], [8.357, 1.825, 21.921], [10.049, 6.454, 20.127], [2.882, 0.693, 20.012], [1.358, 3.29, 23.313], [1.356, 4.546, 21.732], [6.222, 5.441, 15.094], [8.985, 6.969, 18.166], [0.744, 6.534, 17.608], [4.666, 1.553, 17.386], [8.42, 4.896, 15.104], [8.702, 8.117, 14.255], [5.47, 8.296, 19.837], [7.218, 10.418, 11.842], [8.145, 1.559, 18.034], [1.922, 3.592, 14.086], [1.77, 8.141, 13.38], [8.239, 2.031, 13.17], [2.905, 8.479, 16.984], [3.522, 3.378, 11.983], [6.044, 6.499, 13.186], [3.28, 9.539, 13.077], [7.557, 3.014, 15.982], [1.155, 1.853, 13.015], [4.223, 3.378, 14.873], [1.683, 5.424, 13.116]]}, "structure_after_r2SCAN": {"cell_angstrom": [10.5, 10.5, 29.0], "elements": "O O Si O O O O O O Si Si O Si Si Si O O O Si O O O Si O O O Si Si O O Si O O O Si O Si O O Si O O O O O Si O Si O Si Si O O Si Si Si O O O O O Si O O O O Si Si O O O O Hf Hf O Hf O O Hf O Hf O O Hf Hf O Hf O Hf O O O O O O Hf O O O O O Hf O Hf O O Hf Hf O O Hf O O O O O O O O O Hf O O O O Hf O O Hf Hf Hf O O Hf O Hf Hf O O O O O Hf O O Lu O O Lu Lu Ho O O Ho O O Lu O Ho Ho O O O O", "tags": "10000100011111010100010000011110100100011101110110011100100100010010101011121212111122212122221111112211112121212221212212112212111122222222112211111111111111111111", "positions_angstrom": [[5.156, 4.422, 10.199], [2.27, 1.735, 8.447], [4.449, 5.534, 6.249], [8.019, 7.15, 5.256], [8.524, 3.012, 6.481], [10.45, 4.946, 10.562], [5.318, 6.712, 5.508], [0.569, 9.319, 8.697], [6.514, 10.289, 7.747], [2.883, 0.749, 9.611], [8.445, 0.376, 12.506], [5.978, 8.692, 9.917], [0.621, 1.177, 11.551], [1.118, 0.968, 16.383], [6.81, 8.898, 8.564], [8.371, 3.166, 10.831], [5.598, 1.404, 5.884], [8.343, 9.036, 9.169], [6.651, 0.181, 6.149], [6.735, 7.722, 7.454], [9.37, 0.597, 7.9], [6.008, 2.529, 11.908], [8.494, 4.187, 7.594], [1.124, 5.967, 8.372], [9.398, 8.479, 6.947], [2.342, 7.92, 7.225], [1.857, 1.486, 6.859], [9.808, 3.525, 10.188], [10.145, 0.764, 15.824], [9.768, 0.248, 11.585], [7.489, 3.109, 12.176], [7.057, 4.287, 8.294], [4.266, 5.761, 12.231], [2.818, 5.676, 6.155], [5.484, 4.293, 8.639], [4.108, 0.952, 12.99], [4.62, 2.615, 6.382], [8.17, 0.663, 5.712], [8.886, 5.684, 7.177], [6.45, 8.875, 11.484], [8.668, 10.126, 13.927], [9.961, 6.646, 13.152], [1.88, 10.378, 6.627], [4.232, 1.264, 10.349], [0.365, 2.366, 10.499], [1.227, 5.794, 10.01], [4.791, 5.529, 7.844], [3.831, 4.699, 11.15], [7.502, 7.779, 12.057], [1.972, 9.331, 7.86], [1.638, 6.504, 6.906], [7.576, 4.537, 12.878], [1.07, 2.182, 17.51], [1.024, 6.709, 12.73], [9.27, 1.555, 6.577], [6.573, 7.714, 5.835], [1.252, 7.037, 11.067], [0.367, 1.914, 6.3], [4.869, 4.063, 5.649], [5.059, 8.601, 12.279], [4.868, 2.918, 7.983], [9.285, 6.987, 6.295], [3.149, 9.836, 8.852], [8.797, 6.723, 15.783], [9.59, 3.572, 8.622], [6.321, 9.27, 5.362], [4.506, 1.974, 11.796], [9.541, 9.507, 8.203], [1.896, 0.341, 10.89], [3.066, 2.214, 6.062], [2.621, 4.986, 10.144], [0.346, 6.641, 5.904], [4.761, 1.257, 19.026], [7.384, 3.247, 17.662], [-0.038, 0.798, 19.716], [3.085, 0.464, 21.869], [6.363, 0.027, 19.62], [8.335, 9.556, 21.39], [4.862, 4.473, 19.312], [6.584, 7.151, 23.403], [5.812, 9.084, 15.839], [2.262, 1.394, 15.339], [3.435, 2.892, 19.348], [4.308, 1.292, 15.111], [10.084, 5.712, 21.88], [3.081, 4.338, 23.354], [8.338, 3.047, 22.976], [1.618, 10.122, 17.189], [4.836, 8.299, 22.974], [8.828, 4.565, 17.498], [1.336, 6.828, 21.588], [4.833, 1.583, 21.583], [4.835, 6.83, 21.585], [3.083, 9.588, 23.337], [6.208, 5.885, 19.735], [8.183, 9.983, 18.644], [6.186, 0.432, 15.026], [7.687, 9.681, 16.665], [9.913, 8.888, 18.557], [2.264, 8.053, 18.818], [10.083, 7.15, 23.403], [3.085, 5.711, 21.88], [4.011, 6.764, 15.801], [1.488, 2.445, 19.499], [1.046, 4.226, 18.848], [7.393, 8.134, 18.707], [6.584, 5.714, 21.877], [0.706, 4.303, 16.791], [10.089, 1.898, 23.397], [10.411, 3.822, 15.069], [8.335, 8.302, 22.975], [4.734, 8.72, 17.594], [8.34, 4.306, 21.397], [1.339, 1.582, 21.578], [1.33, 9.554, 21.39], [3.881, 9.582, 15.068], [6.587, 9.594, 23.346], [5.516, 4.382, 17.393], [4.84, 9.555, 21.391], [10.09, 4.34, 23.354], [1.156, 9.678, 19.139], [3.085, 1.894, 23.403], [6.098, 2.787, 19.284], [2.469, 4.377, 16.057], [4.83, 4.304, 21.398], [4.834, 3.047, 22.978], [6.594, 7.923, 14.567], [6.585, 4.341, 23.348], [1.37, 6.229, 19.186], [4.555, 4.883, 15.712], [8.161, 0.93, 15.582], [3.28, 5.703, 19.762], [8.333, 6.831, 21.586], [10.087, 0.463, 21.87], [6.585, 1.9, 23.399], [1.335, 8.298, 22.975], [6.585, 0.465, 21.872], [3.087, 7.148, 23.406], [10.084, 9.592, 23.345], [8.336, 1.582, 21.584], [10.043, 6.227, 19.811], [2.865, 0.476, 19.694], [1.338, 3.047, 22.976], [1.335, 4.303, 21.395], [6.259, 5.298, 14.891], [8.97, 6.806, 17.905], [0.764, 6.34, 17.288], [4.708, 1.303, 17.131], [8.455, 4.775, 14.906], [8.714, 7.996, 14.066], [5.458, 8.079, 19.499], [7.13, 10.352, 11.718], [8.135, 1.397, 17.753], [1.919, 3.411, 13.914], [1.728, 7.991, 13.497], [8.195, 1.905, 13.087], [2.833, 8.236, 16.578], [3.478, 3.25, 11.884], [6.082, 6.361, 13.018], [3.21, 9.375, 12.882], [7.534, 2.873, 15.72], [1.029, 1.688, 12.975], [4.232, 3.182, 14.592], [1.696, 5.284, 13.036]]}, "notes_on_the_results": {"known_limit": "Where our DFT code holds a lanthanide's 4f shell in the core, it uses pslibrary's PAW files with an added f projector. That projector was set by agreement with VASP, so a repeat in VASP isn't wholly independent. "}, "run_times": ["melt and quench of 2 cells with the learned potential PET-MAD, 64 runs (164 atoms): 3,390 to 8,119 s each on 4 vCPUs (AMD EPYC).", "r²SCAN relaxation in our DFT code, 128 runs (164 atoms): 139 to 1,400 s each on 16 vCPUs (AMD EPYC, Intel Xeon).", "HSE06 single point in our DFT code, 4 runs (164 atoms): 642 to 1,086 s each on 16 vCPUs (AMD EPYC, Intel Xeon)."]}